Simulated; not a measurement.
{"formula": "Hf4Ni2SbAs", "space_group": "Pm", "property": "Bader charges", "method": {"name": "r²SCAN, with Bader's analysis of the density", "program": "our DFT code", "known_error": "In our tests on over 100 crystals, our DFT code's and VASP's mean charges of an element differed by 0.01 e in the median, and by about 0.3 e at most, in perchlorates, where our DFT code's match a calculation with all the electrons."}, "notes": ["Sites are numbered by element in the order of the structure's list, and are given only where an element's atoms differ by 0.05 e or more.", "A Bader charge is not an oxidation state: in a salt it's usually smaller, and in an alloy it also counts how the atoms share the space.", "Our own script averages the atoms' charges, and gives any maximum of the density on a bond between two like atoms of a non-metal or metalloid to those atoms.", "Electrons between the atoms, as in an electride, count as an atom's unless the density has a maximum there.", "The values leave out spin–orbit coupling."], "values": {"mean_charges_e": {"Hf": 1.48, "Ni": -1.5, "Sb": -1.36, "As": -1.57}, "charges_of_unlike_sites_e": {"Hf1": 1.5, "Hf2": 1.5, "Hf3": 1.42, "Hf4": 1.51}, "mean_basin_volumes_Å3": {"Hf": 15.1, "Ni": 18.3, "Sb": 26.0, "As": 22.1}}, "structure": {"cell": {"a": 5.391, "b": 3.703, "c": 7.675, "beta": 109.02}, "sites": [["Hf", "1a", 0, 0, 0], ["Hf", "1a", 0.4737, 0, 0.4988], ["Hf", "1b", 0.0845, 0.5, 0.6694], ["Hf", "1b", 0.5192, 0.5, 0.1219], ["Ni", "1a", 0.4153, 0, 0.8658], ["Ni", "1b", 0.1553, 0.5, 0.2725], ["Sb", "1a", 0.9019, 0, 0.3613], ["As", "1b", 0.6442, 0.5, 0.7803]], "relaxed_in": "r²SCAN", "starting_structure": "a calculated one from the Open Quantum Materials Database"}, "ground_state": {"method": "r²SCAN", "program": "our DFT code", "energy_above_hull_meV_per_atom": 31, "magnetic_order": "none"}, "run_times": {"this_property": ["Our DFT code, r²SCAN single point with Bader charges (8 atoms, 630 k-points): 46 s on 16 vCPUs (AMD EPYC)."]}}